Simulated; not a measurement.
{"formula": "NaTl2YF6", "space_group": "C2/m", "property": "orbital make-up of the electronic states", "method": {"name": "r²SCAN, with Löwdin's projections of the states", "program": "our DFT code", "known_error": "In our tests on 61 crystals, our DFT code and VASP agreed within 0.05 eV on a centre and 1 point on a share nine times in ten, but another choice of orbitals often changes a share by 10 to 60% of itself, and typically moves a centre by 0.1 eV, or by 0.3 for an early metal's d and 0.7 for a metal's p."}, "notes": ["Our DFT code projects the states on free atoms' orbitals, made orthogonal by Löwdin's method, and our own script averages over energy, so counts and shares are approximate.", "A shell's centre is the mean energy of the middle 80% of its filled states, over all its element's atoms, and its marks are the means around their 10% and 90% points. Its count includes its share of the bonds, so a formally empty shell has one too.", "What a shell has below the lowest energy that is counted, as in the 2s bands of N, O and F, is left out, so its count can be short.", "Energies are from the valence-band top, and states are counted down to −12 eV, or −17 for Tl 6s. A shell may have gaps between its marks, so its centre is a mean and needn't be a level. Weight in a distant band can pull a mark far out, and the centre too.", "The shares of the highest filled and the lowest empty state are means over any states that are degenerate with them. Those within 0.3 eV can differ, since a flatter band nearby can outweigh that state.", "The rest of the states lies in shells that aren't named, such as most elements' outer s, or in no orbital, as between the atoms. Most metals' empty p shells aren't projected on, so their neighbours' counts and shares take in part of that weight.", "The d shell of Y is wide enough to take in part of the neighbours' states, so its weight in the filled states can be too high.", "These states are calculated without spin–orbit coupling, which would split Tl 6p.", "The remaining notes are on the crystal's structure and ground state.", "The gap of a halide in r²SCAN is typically 25 to 35% too narrow, by our tests.", "With spin–orbit coupling a gap in r²SCAN is usually too narrow, so it needn't be nearer the real one than the gap without."], "values": {"filled_shells": {"Tl 6s": {"electrons_per_atom": 1.9, "centre_eV": -1.76, "lower_mark_eV": -3.8, "upper_mark_eV": -0.1}, "Tl 6p": {"electrons_per_atom": 0.4, "centre_eV": -2.4, "lower_mark_eV": -3.3, "upper_mark_eV": -1.5}, "Y 4d": {"electrons_per_atom": 1.0, "centre_eV": -2.91, "lower_mark_eV": -3.8, "upper_mark_eV": -2.2}, "F 2p": {"electrons_per_atom": 5.6, "centre_eV": -2.03, "lower_mark_eV": -3.1, "upper_mark_eV": -1.2}}, "shares_within_0.3_eV_of_the_valence_band_top_percent": {"Tl 6s": 52, "F 2p": 47, "Tl 6p": 1, "the rest": 1}, "shares_within_0.3_eV_of_the_conduction_band_bottom_percent": {"Tl 6p": 80, "F 2p": 3, "Y 4d": 3, "the rest": 13}, "shares_of_the_highest_filled_state_percent": {"F 2p": 54, "Tl 6s": 46, "the rest": 1}, "shares_of_the_lowest_empty_state_percent": {"Tl 6p": 80, "Y 4d": 3, "F 2p": 2, "the rest": 14}}, "structure": {"cell": {"a": 10.776, "b": 6.21, "c": 6.275, "beta": 125.51}, "sites": [["Na", "2a", 0, 0, 0], ["Tl", "4i", 0.2504, 0, 0.7584], ["Y", "2d", 0, 0.5, 0.5], ["F", "4i", 0.2563, 0, 0.315], ["F", "8j", 0.034, 0.2548, 0.7762]], "relaxed_in": "r²SCAN", "starting_structure": "a calculated one from the Alexandria database"}, "ground_state": {"method": "r²SCAN", "program": "our DFT code", "energy_above_hull_meV_per_atom": 37, "magnetic_order": "none"}, "notes_on_the_results": {"notes": ["The remaining notes are on the crystal's structure and ground state.", "The crystal's relaxation began in space group P2_1/c with 20 atoms in the primitive cell, and ended within 0.03 Å of the higher symmetry of space group C2/m."]}, "run_times": {"this_property": ["Our DFT code, r²SCAN single point with density of states (10 atoms, 5×5×5 k-mesh, 11×11×11 k-mesh for the density of states): 20 s on 16 vCPUs (Intel Xeon)."]}}